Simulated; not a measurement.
{"formula": "CdI2", "space_group": "P-3m1", "property": "spin–orbit splittings at the band edges", "method": {"name": "r²SCAN with spin–orbit coupling", "program": "dft", "known_error": "In our tests on 11 semiconductors with no atom heavier than tellurium, r²SCAN's split-off energies were typically 5% under the measured ones (in Carrier and Wei, arXiv:cond-mat/0403409), while its gaps are usually too narrow, and its spin splittings have had only one test against measurement (Sakano et al., arXiv:1205.3005)."}, "notes": ["The bands, and so the gap, were made self-consistent with spin–orbit coupling, with no atom moved.", "The crystal has an inversion, which with time reversal keeps every level twofold, so no band's spins are split.", "The remaining notes are on the crystal's structure and ground state.", "The gap of a halide in r²SCAN+rVV10 is typically 25 to 35% too narrow, by our tests.", "With spin–orbit coupling a gap in r²SCAN+rVV10 is usually too narrow, so it needn't be nearer the real one than the gap without."], "values": {"r²SCAN_gap_without_the_coupling_eV": 2.68, "r²SCAN_gap_with_the_coupling_eV": 2.38, "valence_top_at": "Γ", "conduction_bottom_at": "M", "valence_spin_splitting_meV": 0, "valence_spin_splitting_coefficient_α_eV_Å": 0, "conduction_spin_splitting_meV": 0, "conduction_spin_splitting_coefficient_α_eV_Å": 0}, "measured": ["Measured on CdI2 (4-layer polytype, P-3m1): band gap 3.1 eV (film, 150 nm, 295 K, optical absorption)."], "structure": {"cell": {"a": 4.246, "c": 27.575}, "sites": [["Cd", "1a", 0, 0, 0], ["Cd", "1b", 0, 0, 0.5], ["Cd", "2d", "1/3", "2/3", 0.25], ["I", "2c", 0, 0, 0.1876], ["I", "2d", "1/3", "2/3", 0.4376], ["I", "2d", "1/3", "2/3", 0.6877], ["I", "2d", "1/3", "2/3", 0.9376]], "relaxed_in": "r²SCAN+rVV10", "starting_structure": "a calculated one from the Materials Project"}, "ground_state": {"method": "r²SCAN+rVV10", "program": "dft", "energy_above_hull_meV_per_atom": 0, "magnetic_order": "none"}, "notes_on_the_results": {"notes": ["Without the coupling, neither edge is a threefold level that lies clear of the other bands, so no split-off energy is given."]}, "run_times": {"this_property": ["r²SCAN single point, 2 runs (12 atoms): 19 s (27 k-points) and 39 s (144 k-points) on 4 vCPUs (Intel Xeon).", "r²SCAN single point with band energies, 3 runs (12 atoms, 27 k-points): from 18 s (bands at 11 k-points) to 50 s (bands at 27 k-points) on 4 vCPUs (Intel Xeon), summing to 1.8 min.", "r²SCAN+SOC single point with band energies (12 atoms, 27 k-points, with a search for the band edges over many further k-points): 10 s on 16 vCPUs (AMD EPYC).", "Together these used 14 vCPU-minutes."]}}